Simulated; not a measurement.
{"formula": "V3O4F2", "space_group": "P-1", "property": "magnetic moments under pressure", "method": {"name": "r²SCAN+U (U = 1 eV on V), from cells of slightly less and more volume with the shape and atoms relaxed, at 0 K", "program": "dft", "known_error": "In our tests of r²SCAN on three strongly magnetic metals, the net moment's fall with pressure was within 12% of the measured one in two of them, but three times too small in YFe₂, and in 29 crystals whose d ln m/d ln V was 1 or more, another meta-GGA found no magnetic order in half, and typically differed by a factor of two in the rest."}, "notes": ["The remaining notes are on the crystal's structure and ground state.", "r²SCAN+U can choose the wrong magnetic order, or give one to a crystal that really has none."], "caution": "The crystal's structure or ground state is in some doubt; see the notes after the results.", "structure": {"cell": {"a": 5.475, "b": 5.493, "c": 7.148, "alpha": 72.97, "beta": 72.11, "gamma": 72.35}, "sites": [["V", "1a", 0, 0, 0], ["V", "1b", 0, 0, 0.5], ["V", "2i", 0.2945, 0.3699, 0.1518], ["V", "2i", 0.3528, 0.3527, 0.6689], ["O", "2i", 0.0223, 0.6436, 0.1752], ["O", "2i", 0.1085, 0.1094, 0.1955], ["O", "2i", 0.3064, 0.7074, 0.5005], ["O", "2i", 0.4337, 0.439, 0.8747], ["F", "2i", 0.2332, 0.2465, 0.4601], ["F", "2i", 0.3778, 0.9584, 0.8249]], "relaxed_in": "r²SCAN+U (U = 1 eV on V)", "starting_structure": "a calculated one from the Materials Project"}, "values": {"log_moment_slope_with_log_volume": 0.16, "hydrostatic_bulk_modulus_GPa": 180}, "ground_state": {"method": "r²SCAN+U", "program": "dft", "energy_above_hull_meV_per_atom": 12, "magnetic_order": "ferromagnetic"}, "notes_on_the_results": {"notes": ["With 2% less and more volume (steps of 0.02 in ln V), and the shape and atoms relaxed, in the same magnetic order, the pressure changes by +3.78 and −3.41 GPa, which is a bulk modulus of 180 GPa. Each 1% of volume changes a by 0.33%, b by 0.33% and c by 0.36%, and the angles too.", "The integral of the spin density's size, which is 0.63 μB per atom, changes by −0.32% when squeezed and by +0.32% when stretched, so d ln m/d ln V is 0.16. The net moment doesn't change.", "The remaining notes are on the crystal's structure and ground state.", "Another structure of this formula, one from the Materials Project in space group Pmn2_1, lies 11 meV per atom below the crystal.", "The crystal comes out as a metal with its U, which suits insulators: a U favours moments, and an order of charges or orbitals that would open a gap can be missed."]}, "run_times": {"this_property": ["r²SCAN+U relaxation in a fixed cell, 9 runs (18 atoms, 480 k-points, spin-polarised): from 2.9 min (4 steps) to 5.2 min (8 steps) on 16 vCPUs (Intel Xeon), summing to 37 min."]}}